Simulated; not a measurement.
{"material": "amorphous Be₀.₇La₀.₃O₁.₁₅ on GaN", "family": "amorphous insulators on GaN and silicon carbide", "design": {"channel": "GaN", "host": "Be", "guest": "La", "share": 0.3, "nitrogen": 0}, "what": "one periodic stack of amorphous Be₀.₇La₀.₃O₁.₁₅ and GaN(0001), with two interfaces", "formula": "Be42Ga120La18H18N120O78", "method": "Quenched from the melt with the learned potential PET-MAD, and partly relaxed in r²SCAN with the channel's inner planes held. The barriers use this stack's line-up, HSE06 edges for the channel, and dielectric-dependent PBE0 edges for the vibrating glass. The channel is two mirrored halves, whose backs are capped with hydrogen and face each other across a gap.", "check_against_measurements": {"summary": "Barriers for holes were compared with 18 photoemission values from three groups, mostly of simple oxides on GaN. A change of insulator within one group's values was 0.63 eV off, against 1.03 eV for predicting no change, but among the metal oxides alone it was hardly better than predicting no change. Barriers for electrons failed the same check (1.6 eV off, no better than no change), and oxynitrides, the interface's own dipole and the other properties are unchecked.", "properties": {"barrier for holes": {"bar": "missed, with an error in a change of 0.63 eV, where 0.5 was allowed and predicting no change gives 1.03", "least_change_taken_as_resolved": "0.65 eV"}}, "failed": {"barrier for electrons": "an error in a change of 1.63 eV, against a bar of 0.50 and 1.60 for predicting no change"}}, "known_limit": "Against 12 measured cases on GaN and SiC, ten of this method's conduction edges were within about 0.8 eV, as often high as low. MgO's was about 3 eV too low, and that of an oxide of Al and Ti 1.5 eV too high. So a change in the barrier for electrons between insulators was no better than predicting none.", "caveats": ["By our own rule, a cell is partly crystallised if its cations' strongest Bragg peak is over half a perfect crystal's. Glassy ones have 0.15 to 0.4 of it, and some lie between.", "The hybrid's gaps of these glasses can miss those of real films by about 2 eV either way. Silica's is 9.9 eV against a measured 8.9 (Afanas'ev and Stesmans, 2000), and MgO's barriers on GaN are 2.3 eV for holes and 0.1 for electrons, against a measured 1.2 and 2.8 (Supardan and colleagues, 2019)."], "quench_ps": 14.1, "partly_crystallised": false, "strongest_bragg_peak_of_the_cations": 0.175, "barriers_ev": {"electrons": 2.075, "holes": 1.349}, "r2scan_gap_at_one_k_point_ev": 2.329, "largest_force_left_ev_angstrom": 0.11, "structure_from_learned_potential": {"lattice_angstrom": [[9.567, 5.524, 0.0], [-9.567, 5.524, 0.0], [0.0, 0.0, 45.355]], "sites_fractional": [["Ga", 0.999, 0.4986, 0.6177], ["Ga", 0.1682, 0.8293, 0.6186], ["Ga", 0.9956, 0.9953, 0.6169], ["Ga", 0.1679, 0.3299, 0.6198], ["Ga", 0.3287, 0.6626, 0.618], ["Ga", 0.3298, 0.1654, 0.618], ["Ga", 0.5003, 0.5052, 0.6206], ["Ga", 0.6647, 0.8324, 0.6159], ["Ga", 0.4993, 0.9958, 0.6134], ["Ga", 0.6694, 0.3313, 0.6214], ["Ga", 0.8302, 0.658, 0.6186], ["Ga", 0.8284, 0.1584, 0.6187], ["N", 0.1647, 0.6641, 0.6031], ["N", 0.3305, 0.999, 0.604], ["N", 0.1627, 0.1627, 0.604], ["N", 0.3323, 0.4968, 0.6046], ["N", 0.4956, 0.8247, 0.6025], ["N", 0.5018, 0.3357, 0.6071], ["N", 0.6678, 0.6657, 0.6046], ["N", 0.8307, 0.997, 0.6026], ["N", 0.668, 0.1679, 0.6039], ["N", 0.8308, 0.4942, 0.6036], ["N", 0.9993, 0.8277, 0.6052], ["N", 0.9986, 0.3281, 0.6064], ["Ga", 0.1665, 0.6665, 0.5609], ["Ga", 0.3319, 0.9997, 0.5609], ["Ga", 0.1662, 0.1666, 0.5612], ["Ga", 0.3335, 0.4995, 0.5617], ["Ga", 0.4991, 0.8311, 0.5602], ["Ga", 0.5013, 0.3345, 0.5626], ["Ga", 0.6668, 0.6659, 0.5614], ["Ga", 0.8331, 0.0001, 0.5604], ["Ga", 0.6682, 0.1687, 0.5611], ["Ga", 0.8327, 0.499, 0.5613], ["Ga", 0.9999, 0.832, 0.5617], ["Ga", 0.0001, 0.3325, 0.5621], ["N", 0.0, 0.5, 0.5472], ["N", 0.1667, 0.8333, 0.5472], ["N", 0.0, 0.0, 0.5472], ["N", 0.1667, 0.3333, 0.5472], ["N", 0.3333, 0.6667, 0.5472], ["N", 0.3333, 0.1667, 0.5472], ["N", 0.5, 0.5, 0.5472], ["N", 0.6667, 0.8333, 0.5472], ["N", 0.5, 0.0, 0.5472], ["N", 0.6667, 0.3333, 0.5472], ["N", 0.8333, 0.6667, 0.5472], ["N", 0.8333, 0.1667, 0.5472], ["Ga", 0.0, 0.5, 0.5041], ["Ga", 0.1667, 0.8333, 0.5041], ["Ga", 0.0, 0.0, 0.5041], ["Ga", 0.1667, 0.3333, 0.5041], ["Ga", 0.3333, 0.6667, 0.5041], ["Ga", 0.3333, 0.1667, 0.5041], ["Ga", 0.5, 0.5, 0.5041], ["Ga", 0.6667, 0.8333, 0.5041], ["Ga", 0.5, 0.0, 0.5041], ["Ga", 0.6667, 0.3333, 0.5041], ["Ga", 0.8333, 0.6667, 0.5041], ["Ga", 0.8333, 0.1667, 0.5041], ["N", 0.1667, 0.6667, 0.49], ["N", 0.3333, 1.0, 0.49], ["N", 0.1667, 0.1667, 0.49], ["N", 0.3333, 0.5, 0.49], ["N", 0.5, 0.8333, 0.49], ["N", 0.5, 0.3333, 0.49], ["N", 0.6667, 0.6667, 0.49], ["N", 0.8333, 1.0, 0.49], ["N", 0.6667, 0.1667, 0.49], ["N", 0.8333, 0.5, 0.49], ["N", 0.0, 0.8333, 0.49], ["N", 1.0, 0.3333, 0.49], ["Ga", 0.1667, 0.6667, 0.4468], ["Ga", 0.3333, 1.0, 0.4468], ["Ga", 0.1667, 0.1667, 0.4468], ["Ga", 0.3333, 0.5, 0.4468], ["Ga", 0.5, 0.8333, 0.4468], ["Ga", 0.5, 0.3333, 0.4468], ["Ga", 0.6667, 0.6667, 0.4468], ["Ga", 0.8333, 1.0, 0.4468], ["Ga", 0.6667, 0.1667, 0.4468], ["Ga", 0.8333, 0.5, 0.4468], ["Ga", 0.0, 0.8333, 0.4468], ["Ga", 1.0, 0.3333, 0.4468], ["N", 0.0, 0.5, 0.4327], ["N", 0.1667, 0.8333, 0.4327], ["N", 0.0, 0.0, 0.4327], ["N", 0.1667, 0.3333, 0.4327], ["N", 0.3333, 0.6667, 0.4327], ["N", 0.3333, 0.1667, 0.4327], ["N", 0.5, 0.5, 0.4327], ["N", 0.6667, 0.8333, 0.4327], ["N", 0.5, 0.0, 0.4327], ["N", 0.6667, 0.3333, 0.4327], ["N", 0.8333, 0.6667, 0.4327], ["N", 0.8333, 0.1667, 0.4327], ["Ga", 0.0, 0.5, 0.3896], ["Ga", 0.1667, 0.8333, 0.3896], ["Ga", 0.0, 0.0, 0.3896], ["Ga", 0.1667, 0.3333, 0.3896], ["Ga", 0.3333, 0.6667, 0.3896], ["Ga", 0.3333, 0.1667, 0.3896], ["Ga", 0.5, 0.5, 0.3896], ["Ga", 0.6667, 0.8333, 0.3896], ["Ga", 0.5, 0.0, 0.3896], ["Ga", 0.6667, 0.3333, 0.3896], ["Ga", 0.8333, 0.6667, 0.3896], ["Ga", 0.8333, 0.1667, 0.3896], ["N", 0.1667, 0.6667, 0.3755], ["N", 0.3333, 1.0, 0.3755], ["N", 0.1667, 0.1667, 0.3755], ["N", 0.3333, 0.5, 0.3755], ["N", 0.5, 0.8333, 0.3755], ["N", 0.5, 0.3333, 0.3755], ["N", 0.6667, 0.6667, 0.3755], ["N", 0.8333, 1.0, 0.3755], ["N", 0.6667, 0.1667, 0.3755], ["N", 0.8333, 0.5, 0.3755], ["N", 0.0, 0.8333, 0.3755], ["N", 1.0, 0.3333, 0.3755], ["H", 0.3333, 1.0, 0.353], ["H", 0.1667, 0.1667, 0.353], ["H", 0.3333, 0.5, 0.353], ["H", 0.5, 0.8333, 0.353], ["H", 0.6667, 0.6667, 0.353], ["H", 0.6667, 0.1667, 0.353], ["H", 0.8333, 0.5, 0.353], ["H", 0.0, 0.8333, 0.353], ["H", 1.0, 0.3333, 0.353], ["Ga", 0.9956, 0.4947, 0.0026], ["Ga", 0.1655, 0.8301, 0.0032], ["Ga", 0.0018, 0.0006, 0.9995], ["Ga", 0.1642, 0.3311, 0.0001], ["Ga", 0.3325, 0.6621, 0.009], ["Ga", 0.3337, 0.164, 0.9971], ["Ga", 0.4998, 0.4983, 0.9985], ["Ga", 0.6693, 0.8258, 0.0], ["Ga", 0.5049, 0.9971, 0.9996], ["Ga", 0.6657, 0.3281, 0.9983], ["Ga", 0.8332, 0.6644, 0.9989], ["Ga", 0.8373, 0.1669, 0.0007], ["N", 0.1657, 0.6619, 0.0164], ["N", 0.3376, 0.9986, 0.0131], ["N", 0.1701, 0.1673, 0.0137], ["N", 0.3335, 0.4955, 0.0148], ["N", 0.5014, 0.8298, 0.0143], ["N", 0.4997, 0.3309, 0.0123], ["N", 0.6658, 0.6611, 0.0147], ["N", 0.8317, 0.9967, 0.0135], ["N", 0.6675, 0.1634, 0.0144], ["N", 0.8293, 0.4964, 0.0138], ["N", 0.9979, 0.8316, 0.0144], ["N", 0.9994, 0.3308, 0.0158], ["Ga", 0.165, 0.666, 0.0592], ["Ga", 0.3349, 0.0013, 0.0568], ["Ga", 0.1676, 0.1664, 0.0567], ["Ga", 0.3336, 0.4969, 0.0583], ["Ga", 0.5026, 0.8354, 0.0582], ["Ga", 0.5001, 0.3327, 0.056], ["Ga", 0.6666, 0.6656, 0.0571], ["Ga", 0.8336, 0.9999, 0.0569], ["Ga", 0.6674, 0.1671, 0.0571], ["Ga", 0.8316, 0.4995, 0.057], ["Ga", 0.9983, 0.833, 0.0573], ["Ga", 1.0, 0.3326, 0.058], ["N", 0.0, 0.5, 0.0714], ["N", 0.1667, 0.8333, 0.0714], ["N", 0.0, 0.0, 0.0714], ["N", 0.1667, 0.3333, 0.0714], ["N", 0.3333, 0.6667, 0.0714], ["N", 0.3333, 0.1667, 0.0714], ["N", 0.5, 0.5, 0.0714], ["N", 0.6667, 0.8333, 0.0714], ["N", 0.5, 0.0, 0.0714], ["N", 0.6667, 0.3333, 0.0714], ["N", 0.8333, 0.6667, 0.0714], ["N", 0.8333, 0.1667, 0.0714], ["Ga", 0.0, 0.5, 0.1145], ["Ga", 0.1667, 0.8333, 0.1145], ["Ga", 0.0, 0.0, 0.1145], ["Ga", 0.1667, 0.3333, 0.1145], ["Ga", 0.3333, 0.6667, 0.1145], ["Ga", 0.3333, 0.1667, 0.1145], ["Ga", 0.5, 0.5, 0.1145], ["Ga", 0.6667, 0.8333, 0.1145], ["Ga", 0.5, 0.0, 0.1145], ["Ga", 0.6667, 0.3333, 0.1145], ["Ga", 0.8333, 0.6667, 0.1145], ["Ga", 0.8333, 0.1667, 0.1145], ["N", 0.1667, 0.6667, 0.1286], ["N", 0.3333, 1.0, 0.1286], ["N", 0.1667, 0.1667, 0.1286], ["N", 0.3333, 0.5, 0.1286], ["N", 0.5, 0.8333, 0.1286], ["N", 0.5, 0.3333, 0.1286], ["N", 0.6667, 0.6667, 0.1286], ["N", 0.8333, 1.0, 0.1286], ["N", 0.6667, 0.1667, 0.1286], ["N", 0.8333, 0.5, 0.1286], ["N", 0.0, 0.8333, 0.1286], ["N", 1.0, 0.3333, 0.1286], ["Ga", 0.1667, 0.6667, 0.1718], ["Ga", 0.3333, 1.0, 0.1718], ["Ga", 0.1667, 0.1667, 0.1718], ["Ga", 0.3333, 0.5, 0.1718], ["Ga", 0.5, 0.8333, 0.1718], ["Ga", 0.5, 0.3333, 0.1718], ["Ga", 0.6667, 0.6667, 0.1718], ["Ga", 0.8333, 1.0, 0.1718], ["Ga", 0.6667, 0.1667, 0.1718], ["Ga", 0.8333, 0.5, 0.1718], ["Ga", 0.0, 0.8333, 0.1718], ["Ga", 1.0, 0.3333, 0.1718], ["N", 0.0, 0.5, 0.1859], ["N", 0.1667, 0.8333, 0.1859], ["N", 0.0, 0.0, 0.1859], ["N", 0.1667, 0.3333, 0.1859], ["N", 0.3333, 0.6667, 0.1859], ["N", 0.3333, 0.1667, 0.1859], ["N", 0.5, 0.5, 0.1859], ["N", 0.6667, 0.8333, 0.1859], ["N", 0.5, 0.0, 0.1859], ["N", 0.6667, 0.3333, 0.1859], ["N", 0.8333, 0.6667, 0.1859], ["N", 0.8333, 0.1667, 0.1859], ["Ga", 0.0, 0.5, 0.2291], ["Ga", 0.1667, 0.8333, 0.2291], ["Ga", 0.0, 0.0, 0.2291], ["Ga", 0.1667, 0.3333, 0.2291], ["Ga", 0.3333, 0.6667, 0.2291], ["Ga", 0.3333, 0.1667, 0.2291], ["Ga", 0.5, 0.5, 0.2291], ["Ga", 0.6667, 0.8333, 0.2291], ["Ga", 0.5, 0.0, 0.2291], ["Ga", 0.6667, 0.3333, 0.2291], ["Ga", 0.8333, 0.6667, 0.2291], ["Ga", 0.8333, 0.1667, 0.2291], ["N", 0.1667, 0.6667, 0.2432], ["N", 0.3333, 1.0, 0.2432], ["N", 0.1667, 0.1667, 0.2432], ["N", 0.3333, 0.5, 0.2432], ["N", 0.5, 0.8333, 0.2432], ["N", 0.5, 0.3333, 0.2432], ["N", 0.6667, 0.6667, 0.2432], ["N", 0.8333, 1.0, 0.2432], ["N", 0.6667, 0.1667, 0.2432], ["N", 0.8333, 0.5, 0.2432], ["N", 0.0, 0.8333, 0.2432], ["N", 1.0, 0.3333, 0.2432], ["H", 0.3333, 1.0, 0.2657], ["H", 0.1667, 0.1667, 0.2657], ["H", 0.3333, 0.5, 0.2657], ["H", 0.5, 0.8333, 0.2657], ["H", 0.6667, 0.6667, 0.2657], ["H", 0.6667, 0.1667, 0.2657], ["H", 0.8333, 0.5, 0.2657], ["H", 0.0, 0.8333, 0.2657], ["H", 1.0, 0.3333, 0.2657], ["O", 0.0393, 0.3774, 0.9145], ["O", 0.8317, 0.9498, 0.8247], ["O", 0.7914, 0.7006, 0.7198], ["O", 0.5563, 0.7036, 0.7073], ["Be", 0.3545, 0.7782, 0.8477], ["O", 0.1901, 0.9742, 0.7714], ["Be", 0.6762, 0.1772, 0.7693], ["Be", 0.4412, 0.4355, 0.7786], ["O", 0.6835, 0.6193, 0.9138], ["Be", 0.487, 0.1381, 0.7951], ["Be", 0.9713, 0.2354, 0.8549], ["La", 0.8244, 0.2373, 0.7017], ["Be", 0.3332, 0.7834, 0.9103], ["O", 0.5074, 0.9816, 0.6525], ["O", 0.968, 0.7058, 0.9083], ["O", 0.7978, 0.1013, 0.6587], ["O", 0.2434, 0.2175, 0.7629], ["O", 0.2409, 0.6613, 0.9324], ["O", 0.149, 0.3598, 0.9611], ["O", 0.9999, 0.5228, 0.658], ["O", 0.7986, 0.657, 0.9595], ["O", 0.6626, 0.281, 0.9592], ["O", 0.0125, 0.016, 0.9597], ["O", 0.6926, 0.2583, 0.741], ["Be", 0.6133, 0.3601, 0.8853], ["O", 0.0795, 0.2028, 0.8671], ["O", 0.1845, 0.0412, 0.8813], ["Be", 0.9628, 0.0345, 0.8057], ["La", 0.7609, 0.4868, 0.8209], ["La", 0.9203, 0.7885, 0.7641], ["Be", 0.6282, 0.9823, 0.6689], ["Be", 0.6456, 0.6396, 0.8832], ["O", 0.307, 0.6981, 0.8796], ["Be", 0.006, 0.5529, 0.7209], ["La", 0.7056, 0.0654, 0.8277], ["O", 0.5055, 0.2838, 0.9109], ["O", 0.7072, 0.3455, 0.6619], ["O", 0.3432, 0.6938, 0.8163], ["La", 0.3885, 0.0278, 0.6866], ["O", 0.8318, 0.1917, 0.8712], ["O", 0.3454, 0.3286, 0.7042], ["La", 0.9843, 0.8157, 0.686], ["Be", 0.6362, 0.2874, 0.9259], ["Be", 0.2793, 0.5923, 0.7865], ["La", 0.0837, 0.2961, 0.7677], ["O", 0.3599, 0.1299, 0.7318], ["Be", 0.7924, 0.9778, 0.7668], ["O", 0.5213, 0.4486, 0.8094], ["O", 0.4429, 0.0062, 0.776], ["O", 0.7245, 0.6499, 0.854], ["O", 0.8362, 0.5041, 0.7725], ["Be", 0.508, 0.9885, 0.9232], ["La", 0.53, 0.6531, 0.8264], ["Be", 0.1718, 0.2089, 0.84], ["O", 0.332, 0.4851, 0.7847], ["O", 0.3315, 0.148, 0.957], ["La", 0.1987, 0.792, 0.7989], ["O", 0.6458, 0.1361, 0.9154], ["Be", 0.8082, 0.411, 0.7445], ["Be", 0.4872, 0.7704, 0.8823], ["O", 0.3201, 0.2836, 0.8529], ["O", 0.0701, 0.9946, 0.7226], ["O", 0.9069, 0.9278, 0.9005], ["O", 0.014, 0.2131, 0.7198], ["Be", 0.0152, 0.4294, 0.82], ["Be", 0.6486, 0.644, 0.9476], ["Be", 0.4464, 0.312, 0.8312], ["Be", 0.0211, 0.3778, 0.9495], ["Be", 0.7193, 0.7947, 0.7212], ["O", 0.5641, 0.9912, 0.9597], ["O", 0.6479, 0.7919, 0.9596], ["O", 0.5107, 0.8395, 0.9152], ["Be", 0.8249, 0.971, 0.6696], ["O", 0.1495, 0.6262, 0.7041], ["O", 0.3149, 0.1597, 0.6586], ["O", 0.9777, 0.2727, 0.8212], ["O", 0.3079, 0.8812, 0.7278], ["O", 0.6609, 0.8466, 0.6578], ["Be", 0.2766, 0.2585, 0.6743], ["O", 0.5104, 0.5548, 0.6608], ["O", 0.4933, 0.5176, 0.9582], ["O", 0.5723, 0.3193, 0.8533], ["O", 0.1749, 0.8139, 0.66], ["O", 0.8184, 0.6228, 0.6591], ["O", 0.2987, 0.6774, 0.7565], ["Be", 0.3737, 0.2441, 0.9303], ["Be", 0.8306, 0.6586, 0.9256], ["Be", 0.2377, 0.1177, 0.7919], ["O", 0.506, 0.638, 0.8782], ["O", 0.2553, 0.2611, 0.9143], ["O", 0.1169, 0.1022, 0.8153], ["Be", 0.1328, 0.654, 0.9537], ["O", 0.5027, 0.4185, 0.7494], ["O", 0.9699, 0.4198, 0.7424], ["Be", 0.1962, 0.074, 0.7439], ["O", 0.7214, 0.0633, 0.7721], ["La", 0.6159, 0.4813, 0.7036], ["O", 0.9602, 0.4889, 0.8427], ["O", 0.3815, 0.166, 0.8107], ["Be", 0.8484, 0.4951, 0.6694], ["O", 0.826, 0.948, 0.7047], ["O", 0.0943, 0.5176, 0.7925], ["O", 0.6047, 0.0159, 0.7022], ["O", 0.2764, 0.866, 0.8439], ["La", 0.1303, 0.9368, 0.9306], ["O", 0.1983, 0.3275, 0.6598], ["O", 0.0127, 0.5067, 0.9622], ["Be", 0.9949, 0.5323, 0.7679], ["La", 0.9686, 0.1299, 0.9211], ["Be", 0.5801, 0.8639, 0.9455], ["O", 0.647, 0.2197, 0.801], ["Be", 0.696, 0.1591, 0.951], ["O", 0.7066, 0.825, 0.757], ["Be", 0.1551, 0.6562, 0.6689], ["O", 0.5298, 0.8716, 0.8535], ["O", 0.0616, 0.679, 0.7491], ["O", 0.9631, 0.7444, 0.8111], ["Be", 0.7584, 0.2384, 0.8928], ["La", 0.5175, 0.8688, 0.743], ["O", 0.1474, 0.7906, 0.9642], ["O", 0.8531, 0.493, 0.7072], ["La", 0.0332, 0.5531, 0.8901], ["O", 0.8523, 0.1994, 0.9596], ["Be", 0.3362, 0.0011, 0.7515], ["Be", 0.2213, 0.2054, 0.8821], ["La", 0.3883, 0.0732, 0.8671], ["Be", 0.5754, 0.7049, 0.6736], ["La", 0.2878, 0.5064, 0.6954], ["Be", 0.9757, 0.0595, 0.7167], ["O", 0.9467, 0.038, 0.7726], ["O", 0.9547, 0.9673, 0.6563], ["O", 0.29, 0.6443, 0.6577], ["O", 0.7552, 0.3771, 0.8982], ["Be", 0.3711, 0.2808, 0.7371], ["La", 0.9506, 0.8644, 0.8584], ["Be", 0.211, 0.7209, 0.7341], ["La", 0.3201, 0.4965, 0.9228], ["O", 0.3568, 0.9407, 0.9117]]}, "structure_after_r2scan": {"lattice_angstrom": [[9.567, 5.524, 0.0], [-9.567, 5.524, 0.0], [0.0, 0.0, 45.355]], "sites_fractional": [["Ga", 0.9991, 0.4991, 0.6173], ["Ga", 0.1669, 0.8288, 0.6187], ["Ga", 0.9954, 0.997, 0.6167], ["Ga", 0.1677, 0.3306, 0.6196], ["Ga", 0.3281, 0.6634, 0.6183], ["Ga", 0.3292, 0.1655, 0.6182], ["Ga", 0.5002, 0.5064, 0.6205], ["Ga", 0.6642, 0.8333, 0.616], ["Ga", 0.499, 0.9968, 0.6134], ["Ga", 0.669, 0.3319, 0.621], ["Ga", 0.8297, 0.6593, 0.618], ["Ga", 0.8279, 0.1595, 0.619], ["N", 0.165, 0.6651, 0.6031], ["N", 0.3296, 0.9989, 0.6041], ["N", 0.163, 0.1638, 0.6039], ["N", 0.3322, 0.4983, 0.6046], ["N", 0.4952, 0.8256, 0.6027], ["N", 0.501, 0.3362, 0.607], ["N", 0.6672, 0.667, 0.6044], ["N", 0.83, 0.9982, 0.6027], ["N", 0.6679, 0.1685, 0.6038], ["N", 0.8308, 0.4952, 0.6034], ["N", 0.9992, 0.8292, 0.6051], ["N", 0.9981, 0.3284, 0.6062], ["Ga", 0.1667, 0.6668, 0.5609], ["Ga", 0.3317, 0.9998, 0.5611], ["Ga", 0.1663, 0.1668, 0.5613], ["Ga", 0.3335, 0.4999, 0.5618], ["Ga", 0.4989, 0.8311, 0.5604], ["Ga", 0.5012, 0.3346, 0.5627], ["Ga", 0.6667, 0.6662, 0.5614], ["Ga", 0.833, 0.0003, 0.5605], ["Ga", 0.6684, 0.1688, 0.5612], ["Ga", 0.8327, 0.499, 0.5612], ["Ga", 1.0, 0.8323, 0.5617], ["Ga", 1.0, 0.3324, 0.5622], ["N", 0.0, 0.5, 0.5472], ["N", 0.1667, 0.8333, 0.5472], ["N", 0.0, 0.0, 0.5472], ["N", 0.1667, 0.3333, 0.5472], ["N", 0.3333, 0.6667, 0.5472], ["N", 0.3333, 0.1667, 0.5472], ["N", 0.5, 0.5, 0.5472], ["N", 0.6667, 0.8333, 0.5472], ["N", 0.5, 0.0, 0.5472], ["N", 0.6667, 0.3333, 0.5472], ["N", 0.8333, 0.6667, 0.5472], ["N", 0.8333, 0.1667, 0.5472], ["Ga", 0.0, 0.5, 0.5041], ["Ga", 0.1667, 0.8333, 0.5041], ["Ga", 0.0, 0.0, 0.5041], ["Ga", 0.1667, 0.3333, 0.5041], ["Ga", 0.3333, 0.6667, 0.5041], ["Ga", 0.3333, 0.1667, 0.5041], ["Ga", 0.5, 0.5, 0.5041], ["Ga", 0.6667, 0.8333, 0.5041], ["Ga", 0.5, 0.0, 0.5041], ["Ga", 0.6667, 0.3333, 0.5041], ["Ga", 0.8333, 0.6667, 0.5041], ["Ga", 0.8333, 0.1667, 0.5041], ["N", 0.1667, 0.6667, 0.49], ["N", 0.3333, 1.0, 0.49], ["N", 0.1667, 0.1667, 0.49], ["N", 0.3333, 0.5, 0.49], ["N", 0.5, 0.8333, 0.49], ["N", 0.5, 0.3333, 0.49], ["N", 0.6667, 0.6667, 0.49], ["N", 0.8333, 1.0, 0.49], ["N", 0.6667, 0.1667, 0.49], ["N", 0.8333, 0.5, 0.49], ["N", 0.0, 0.8333, 0.49], ["N", 1.0, 0.3333, 0.49], ["Ga", 0.1667, 0.6667, 0.4468], ["Ga", 0.3333, 1.0, 0.4468], ["Ga", 0.1667, 0.1667, 0.4468], ["Ga", 0.3333, 0.5, 0.4468], ["Ga", 0.5, 0.8333, 0.4468], ["Ga", 0.5, 0.3333, 0.4468], ["Ga", 0.6667, 0.6667, 0.4468], ["Ga", 0.8333, 1.0, 0.4468], ["Ga", 0.6667, 0.1667, 0.4468], ["Ga", 0.8333, 0.5, 0.4468], ["Ga", 0.0, 0.8333, 0.4468], ["Ga", 1.0, 0.3333, 0.4468], ["N", 0.0, 0.5, 0.4327], ["N", 0.1667, 0.8333, 0.4327], ["N", 0.0, 0.0, 0.4327], ["N", 0.1667, 0.3333, 0.4327], ["N", 0.3333, 0.6667, 0.4327], ["N", 0.3333, 0.1667, 0.4327], ["N", 0.5, 0.5, 0.4327], ["N", 0.6667, 0.8333, 0.4327], ["N", 0.5, 0.0, 0.4327], ["N", 0.6667, 0.3333, 0.4327], ["N", 0.8333, 0.6667, 0.4327], ["N", 0.8333, 0.1667, 0.4327], ["Ga", 0.0, 0.5, 0.3896], ["Ga", 0.1667, 0.8333, 0.3896], ["Ga", 0.0, 0.0, 0.3896], ["Ga", 0.1667, 0.3333, 0.3896], ["Ga", 0.3333, 0.6667, 0.3896], ["Ga", 0.3333, 0.1667, 0.3896], ["Ga", 0.5, 0.5, 0.3896], ["Ga", 0.6667, 0.8333, 0.3896], ["Ga", 0.5, 0.0, 0.3896], ["Ga", 0.6667, 0.3333, 0.3896], ["Ga", 0.8333, 0.6667, 0.3896], ["Ga", 0.8333, 0.1667, 0.3896], ["N", 0.1667, 0.6667, 0.3755], ["N", 0.3333, 1.0, 0.3755], ["N", 0.1667, 0.1667, 0.3755], ["N", 0.3333, 0.5, 0.3755], ["N", 0.5, 0.8333, 0.3755], ["N", 0.5, 0.3333, 0.3755], ["N", 0.6667, 0.6667, 0.3755], ["N", 0.8333, 1.0, 0.3755], ["N", 0.6667, 0.1667, 0.3755], ["N", 0.8333, 0.5, 0.3755], ["N", 0.0, 0.8333, 0.3755], ["N", 1.0, 0.3333, 0.3755], ["H", 0.3333, 1.0, 0.353], ["H", 0.1667, 0.1667, 0.353], ["H", 0.3333, 0.5, 0.353], ["H", 0.5, 0.8333, 0.353], ["H", 0.6667, 0.6667, 0.353], ["H", 0.6667, 0.1667, 0.353], ["H", 0.8333, 0.5, 0.353], ["H", 0.0, 0.8333, 0.353], ["H", 1.0, 0.3333, 0.353], ["Ga", 0.9978, 0.4995, 0.002], ["Ga", 0.1665, 0.8376, 0.0031], ["Ga", 0.0035, 0.0066, 0.9998], ["Ga", 0.1665, 0.3359, 0.0004], ["Ga", 0.3349, 0.6688, 0.0042], ["Ga", 0.3361, 0.1712, 0.9978], ["Ga", 0.5031, 0.5038, 0.9989], ["Ga", 0.671, 0.8311, 0.001], ["Ga", 0.5051, 0.0029, 0.0006], ["Ga", 0.6682, 0.3341, 0.9993], ["Ga", 0.8364, 0.671, 0.9994], ["Ga", 0.8366, 0.1688, 0.0004], ["N", 0.1687, 0.6682, 0.0154], ["N", 0.3385, 0.0044, 0.0135], ["N", 0.1723, 0.173, 0.0143], ["N", 0.336, 0.503, 0.0142], ["N", 0.5021, 0.8344, 0.0142], ["N", 0.5026, 0.3367, 0.013], ["N", 0.6684, 0.6661, 0.0151], ["N", 0.8337, 0.0011, 0.0142], ["N", 0.6689, 0.1684, 0.0149], ["N", 0.8332, 0.5024, 0.0139], ["N", 0.9998, 0.8378, 0.0149], ["N", 0.9999, 0.3347, 0.0153], ["Ga", 0.1666, 0.6666, 0.0583], ["Ga", 0.3349, 0.0019, 0.0569], ["Ga", 0.1678, 0.1674, 0.0569], ["Ga", 0.334, 0.4994, 0.0575], ["Ga", 0.5011, 0.8342, 0.0577], ["Ga", 0.5003, 0.3337, 0.0563], ["Ga", 0.6668, 0.6661, 0.0573], ["Ga", 0.8338, 0.0005, 0.0571], ["Ga", 0.6675, 0.1675, 0.0573], ["Ga", 0.8324, 0.5003, 0.057], ["Ga", 0.9986, 0.8338, 0.0574], ["Ga", 0.9998, 0.3329, 0.0577], ["N", 0.0, 0.5, 0.0714], ["N", 0.1667, 0.8333, 0.0714], ["N", 0.0, 0.0, 0.0714], ["N", 0.1667, 0.3333, 0.0714], ["N", 0.3333, 0.6667, 0.0714], ["N", 0.3333, 0.1667, 0.0714], ["N", 0.5, 0.5, 0.0714], ["N", 0.6667, 0.8333, 0.0714], ["N", 0.5, 0.0, 0.0714], ["N", 0.6667, 0.3333, 0.0714], ["N", 0.8333, 0.6667, 0.0714], ["N", 0.8333, 0.1667, 0.0714], ["Ga", 0.0, 0.5, 0.1145], ["Ga", 0.1667, 0.8333, 0.1145], ["Ga", 0.0, 0.0, 0.1145], ["Ga", 0.1667, 0.3333, 0.1145], ["Ga", 0.3333, 0.6667, 0.1145], ["Ga", 0.3333, 0.1667, 0.1145], ["Ga", 0.5, 0.5, 0.1145], ["Ga", 0.6667, 0.8333, 0.1145], ["Ga", 0.5, 0.0, 0.1145], ["Ga", 0.6667, 0.3333, 0.1145], ["Ga", 0.8333, 0.6667, 0.1145], ["Ga", 0.8333, 0.1667, 0.1145], ["N", 0.1667, 0.6667, 0.1286], ["N", 0.3333, 1.0, 0.1286], ["N", 0.1667, 0.1667, 0.1286], ["N", 0.3333, 0.5, 0.1286], ["N", 0.5, 0.8333, 0.1286], ["N", 0.5, 0.3333, 0.1286], ["N", 0.6667, 0.6667, 0.1286], ["N", 0.8333, 1.0, 0.1286], ["N", 0.6667, 0.1667, 0.1286], ["N", 0.8333, 0.5, 0.1286], ["N", 0.0, 0.8333, 0.1286], ["N", 1.0, 0.3333, 0.1286], ["Ga", 0.1667, 0.6667, 0.1718], ["Ga", 0.3333, 1.0, 0.1718], ["Ga", 0.1667, 0.1667, 0.1718], ["Ga", 0.3333, 0.5, 0.1718], ["Ga", 0.5, 0.8333, 0.1718], ["Ga", 0.5, 0.3333, 0.1718], ["Ga", 0.6667, 0.6667, 0.1718], ["Ga", 0.8333, 1.0, 0.1718], ["Ga", 0.6667, 0.1667, 0.1718], ["Ga", 0.8333, 0.5, 0.1718], ["Ga", 0.0, 0.8333, 0.1718], ["Ga", 1.0, 0.3333, 0.1718], ["N", 0.0, 0.5, 0.1859], ["N", 0.1667, 0.8333, 0.1859], ["N", 0.0, 0.0, 0.1859], ["N", 0.1667, 0.3333, 0.1859], ["N", 0.3333, 0.6667, 0.1859], ["N", 0.3333, 0.1667, 0.1859], ["N", 0.5, 0.5, 0.1859], ["N", 0.6667, 0.8333, 0.1859], ["N", 0.5, 0.0, 0.1859], ["N", 0.6667, 0.3333, 0.1859], ["N", 0.8333, 0.6667, 0.1859], ["N", 0.8333, 0.1667, 0.1859], ["Ga", 0.0, 0.5, 0.2291], ["Ga", 0.1667, 0.8333, 0.2291], ["Ga", 0.0, 0.0, 0.2291], ["Ga", 0.1667, 0.3333, 0.2291], ["Ga", 0.3333, 0.6667, 0.2291], ["Ga", 0.3333, 0.1667, 0.2291], ["Ga", 0.5, 0.5, 0.2291], ["Ga", 0.6667, 0.8333, 0.2291], ["Ga", 0.5, 0.0, 0.2291], ["Ga", 0.6667, 0.3333, 0.2291], ["Ga", 0.8333, 0.6667, 0.2291], ["Ga", 0.8333, 0.1667, 0.2291], ["N", 0.1667, 0.6667, 0.2432], ["N", 0.3333, 1.0, 0.2432], ["N", 0.1667, 0.1667, 0.2432], ["N", 0.3333, 0.5, 0.2432], ["N", 0.5, 0.8333, 0.2432], ["N", 0.5, 0.3333, 0.2432], ["N", 0.6667, 0.6667, 0.2432], ["N", 0.8333, 1.0, 0.2432], ["N", 0.6667, 0.1667, 0.2432], ["N", 0.8333, 0.5, 0.2432], ["N", 0.0, 0.8333, 0.2432], ["N", 1.0, 0.3333, 0.2432], ["H", 0.3333, 1.0, 0.2657], ["H", 0.1667, 0.1667, 0.2657], ["H", 0.3333, 0.5, 0.2657], ["H", 0.5, 0.8333, 0.2657], ["H", 0.6667, 0.6667, 0.2657], ["H", 0.6667, 0.1667, 0.2657], ["H", 0.8333, 0.5, 0.2657], ["H", 0.0, 0.8333, 0.2657], ["H", 1.0, 0.3333, 0.2657], ["O", 0.079, 0.4194, 0.9144], ["O", 0.8522, 0.9718, 0.8304], ["O", 0.7938, 0.7036, 0.7197], ["O", 0.556, 0.7054, 0.7072], ["Be", 0.3356, 0.774, 0.8525], ["O", 0.1949, 0.9819, 0.7727], ["Be", 0.6376, 0.1376, 0.7743], ["Be", 0.4413, 0.4369, 0.7776], ["O", 0.696, 0.6483, 0.9147], ["Be", 0.4845, 0.1429, 0.7989], ["Be", 0.9775, 0.2493, 0.8569], ["La", 0.8173, 0.2443, 0.7024], ["Be", 0.3467, 0.7952, 0.918], ["O", 0.5081, 0.9866, 0.6525], ["O", 0.9739, 0.726, 0.9075], ["O", 0.7969, 0.1052, 0.6593], ["O", 0.2472, 0.2243, 0.7628], ["O", 0.2936, 0.6918, 0.9467], ["O", 0.1581, 0.3698, 0.9615], ["O", 0.0016, 0.5233, 0.6574], ["O", 0.8067, 0.6715, 0.9601], ["O", 0.6738, 0.2967, 0.9601], ["O", 0.0209, 0.0331, 0.9606], ["O", 0.6931, 0.2358, 0.7469], ["Be", 0.6112, 0.3705, 0.8865], ["O", 0.0913, 0.2231, 0.8683], ["O", 0.2123, 0.0722, 0.879], ["Be", 0.9693, 0.05, 0.8085], ["La", 0.7585, 0.4957, 0.8244], ["La", 0.9215, 0.7999, 0.7645], ["Be", 0.6282, 0.9867, 0.6692], ["Be", 0.6535, 0.6628, 0.8844], ["O", 0.3045, 0.7014, 0.8874], ["Be", 0.9965, 0.5515, 0.7215], ["La", 0.7067, 0.0604, 0.8328], ["O", 0.5145, 0.3076, 0.9134], ["O", 0.7069, 0.3486, 0.6614], ["O", 0.3269, 0.686, 0.8214], ["La", 0.3795, 0.019, 0.6864], ["O", 0.8442, 0.2106, 0.8752], ["O", 0.3426, 0.3294, 0.7035], ["La", 0.981, 0.8201, 0.6858], ["Be", 0.6431, 0.3075, 0.9275], ["Be", 0.2729, 0.593, 0.7879], ["La", 0.0811, 0.296, 0.7688], ["O", 0.3558, 0.1312, 0.7308], ["Be", 0.7817, 0.9686, 0.7707], ["O", 0.5227, 0.4399, 0.8071], ["O", 0.4567, 0.0305, 0.7751], ["O", 0.7173, 0.6561, 0.8547], ["O", 0.8373, 0.4938, 0.7777], ["Be", 0.5119, 0.0043, 0.9255], ["La", 0.4666, 0.5864, 0.8332], ["Be", 0.1768, 0.238, 0.8396], ["O", 0.3303, 0.4868, 0.7861], ["O", 0.3372, 0.1634, 0.9579], ["La", 0.1902, 0.792, 0.8015], ["O", 0.6424, 0.1516, 0.9158], ["Be", 0.8048, 0.3774, 0.7559], ["Be", 0.4889, 0.7903, 0.8851], ["O", 0.3291, 0.3347, 0.8497], ["O", 0.0645, 0.9969, 0.7248], ["O", 0.9372, 0.9581, 0.902], ["O", 0.005, 0.2135, 0.7211], ["Be", 0.0159, 0.4381, 0.8206], ["Be", 0.658, 0.6596, 0.9487], ["Be", 0.4444, 0.3125, 0.8315], ["Be", 0.0703, 0.4275, 0.948], ["Be", 0.7203, 0.7966, 0.7211], ["O", 0.5608, 0.003, 0.9606], ["O", 0.6504, 0.8024, 0.9606], ["O", 0.5259, 0.8646, 0.9164], ["Be", 0.8245, 0.9755, 0.6696], ["O", 0.1461, 0.6243, 0.7055], ["O", 0.3113, 0.1573, 0.6588], ["O", 0.9821, 0.2844, 0.8233], ["O", 0.3065, 0.8822, 0.7293], ["O", 0.6599, 0.8497, 0.6578], ["Be", 0.2737, 0.2582, 0.674], ["O", 0.5119, 0.5576, 0.6606], ["O", 0.505, 0.5263, 0.9587], ["O", 0.561, 0.3235, 0.8554], ["O", 0.1705, 0.8116, 0.6604], ["O", 0.8205, 0.6275, 0.6584], ["O", 0.2984, 0.6828, 0.7587], ["Be", 0.3812, 0.263, 0.9317], ["Be", 0.8409, 0.6816, 0.9263], ["Be", 0.2389, 0.1255, 0.793], ["O", 0.5122, 0.6607, 0.8824], ["O", 0.2648, 0.278, 0.9146], ["O", 0.1259, 0.1289, 0.8152], ["Be", 0.1558, 0.6772, 0.9578], ["O", 0.5013, 0.4236, 0.748], ["O", 0.9608, 0.4195, 0.7439], ["Be", 0.1966, 0.0784, 0.7445], ["O", 0.6917, 0.0294, 0.7794], ["La", 0.6231, 0.4867, 0.703], ["O", 0.9675, 0.507, 0.8427], ["O", 0.3734, 0.1618, 0.8141], ["Be", 0.8514, 0.4995, 0.6686], ["O", 0.8245, 0.9479, 0.7043], ["O", 0.0963, 0.5209, 0.7926], ["O", 0.6018, 0.0172, 0.7025], ["O", 0.2398, 0.845, 0.8495], ["La", 0.1395, 0.9598, 0.9302], ["O", 0.1972, 0.3287, 0.6595], ["O", 0.0286, 0.5274, 0.9618], ["Be", 0.9957, 0.5371, 0.7691], ["La", 0.9809, 0.1571, 0.923], ["Be", 0.5851, 0.8791, 0.9474], ["O", 0.6394, 0.2075, 0.8072], ["Be", 0.6936, 0.1667, 0.952], ["O", 0.7099, 0.8254, 0.7561], ["Be", 0.152, 0.6542, 0.6697], ["O", 0.5047, 0.8899, 0.8576], ["O", 0.0564, 0.6804, 0.7504], ["O", 0.9638, 0.7562, 0.8118], ["Be", 0.7606, 0.2539, 0.8943], ["La", 0.5165, 0.8654, 0.7427], ["O", 0.1448, 0.8053, 0.9637], ["O", 0.8562, 0.4983, 0.7042], ["La", 0.0371, 0.5739, 0.8893], ["O", 0.8373, 0.182, 0.9597], ["Be", 0.3401, 0.0087, 0.7517], ["Be", 0.2305, 0.2249, 0.8821], ["La", 0.4008, 0.0652, 0.8686], ["Be", 0.5743, 0.7075, 0.6734], ["La", 0.2884, 0.5072, 0.6953], ["Be", 0.9697, 0.0609, 0.7174], ["O", 0.938, 0.0403, 0.7757], ["O", 0.955, 0.9733, 0.6562], ["O", 0.2906, 0.6483, 0.6583], ["O", 0.7587, 0.3933, 0.8982], ["Be", 0.3709, 0.2844, 0.7358], ["La", 0.9627, 0.8761, 0.8599], ["Be", 0.2075, 0.7215, 0.7356], ["La", 0.3424, 0.518, 0.9228], ["O", 0.3566, 0.9461, 0.9155]]}, "definitions": "The barrier for holes is the channel's valence edge less the insulator's, and that for electrons is the insulator's conduction edge less the channel's. By our own rule, the glass's valence edge passes over one filled level for every 20 anions, which in oxides usually puts it 0.2 to 0.7 eV under the highest, and with nitrogen can put it further. Its conduction edge passes over up to as many empty levels that are spread over fewer than ten atoms.", "run_times": ["r²SCAN and HSE06 on the channel's crystal (4 atoms): 11 s on 16 vCPUs (Intel Xeon).", "melt, quench and vibrations of the glass with PET-MAD, 6 runs (129 atoms): 2,774 to 3,009 s each on 4 vCPUs (AMD EPYC).", "r²SCAN relaxation of the glass in the DFT code, 6 runs (129 atoms): 213 to 464 s each on 16 vCPUs (AMD EPYC, Intel Xeon).", "levels of the glass in the DFT code, once with HSE06 and twice with dielectric-dependent PBE0, 6 runs (129 atoms): 229 to 921 s each on 16 vCPUs (AMD EPYC, Intel Xeon).", "melt and quench of the insulator on the channel with PET-MAD, 10 runs (306 atoms): 874 to 2,313 s each on 16 vCPUs (AMD EPYC, Intel Xeon).", "r²SCAN relaxation of the stack in the DFT code, 10 runs (396 atoms): 317 to 1,537 s each on 16 vCPUs (AMD EPYC, Intel Xeon)."]}